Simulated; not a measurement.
{"material": "Hf₅Ge₃ on InAs(001)", "family": "metallic compounds on III–V and II–VI semiconductors", "design": {"semiconductor": "InAs", "face": "(001)", "contact": "Hf5Ge3"}, "name": "Hf₅Ge₃ on InAs(001)", "semiconductor": "InAs", "semiconductor_face": "(001)", "contact": "Hf5Ge3", "contact_structure": "Mn₅Si₃ type", "contact_space_group": "P6_3/mcm", "spin": "none, so any magnetic order is left out", "terminating_element": null, "segregated_element": null, "method": "Periodic cells of alternating semiconductor and contact, each with two interfaces and its own orientation of the contact, which takes the strain. The learned potential PET-MAD chose each cell's endings and arrangement. Our DFT code then relaxed all but the semiconductor's middle in r²SCAN (PAW, 480 eV). A barrier joins r²SCAN's Fermi level to the bulk's HSE06 band edges through the electrostatic potential in that middle, with spin–orbit coupling in the valence edge. It and the interface energy are means of the cell's two interfaces. The interface energy is against the bulk semiconductor and the strained contact, whose strain energy is the learned potential's, at the chemical potentials given, which are in the middle of any range that is left free, and against the pure element for any added atoms. That with no reservoir has each cell at the potentials that favour it least, of those that the two crystals allow. A relaxation has settled once its forces are under 0.12 eV/Å and the next step promises under 0.03 eV, or once they are under 0.35 eV/Å and two steps have gained under 0.03 eV.", "check_against_measurements": {"summary": "This method failed its comparison with measurements on such contacts. Against 47 published barriers of cleanly laid contacts on III–V crystals, nearly all pure metals and two on an antimony-covered face, it was 0.30 eV off (root mean square), and 0.19 eV too low on average. The difference between two contacts on one crystal was 0.22 eV off, which is worse than the 0.17 eV of predicting none, though the difference between two semiconductors under one metal did beat that. These compounds, the ordered alloys and interface energies are unchecked. So these values are this method's, and aren't known to be a real contact's.", "properties": {}}, "notes": ["arsenic's chemical potential is against its layers as r²SCAN relaxed them, which lie much further apart than in grey arsenic", "every interface is clean and at 0 K; the search lets the outer 3 to 4 Å of each crystal mix, which for a reactive metal can take up most or all of the contact, as that may be only 11 Å thick", "the search is short and can miss the lowest arrangement, and the barriers have no image lowering or band bending", "the k-mesh is shifted to leave out the zone's centre, so states at a band's very edge aren't sampled; a negative barrier means that the Fermi level lies in the band, and its size is rough", "VASP supplied the band edges' small steps from the k-mesh to the true extrema, and the spin–orbit shift"], "caution": "Some of these results are doubtful; see the notes after them.", "electron_barrier_eV": -0.37, "hole_barrier_eV": 0.62, "hse06_band_gap_eV": 0.25, "interface_energy_J_per_m2": -0.13, "interface_energy_with_no_reservoir_J_per_m2": 0.61, "values_are": "means over the cells", "cells_without_a_result": 0, "barrier_standard_error_eV": 0.28, "barrier_standard_error_is": "from the difference between a cell's two interfaces", "chemical_potentials_against_the_elements_eV": {"In": -0.39, "As": -0.39, "Hf": -0.59, "Ge": -0.98}, "cells": [{"contact_face": "(11-21)", "contact_strains_percent": [0.2, -0.9], "area_angstrom2": 93.3, "formula": "As47Ge18Hf40In40", "electron_barrier_eV": -0.37, "hole_barrier_eV": 0.62, "interface_energy_J_per_m2": -0.13, "rough_electron_barriers_at_the_semiconductors_upper_and_lower_faces_from_the_field_in_its_middle_eV": [-0.1, -0.65], "k_mesh": [4, 4, 1], "largest_force_eV_per_angstrom": 0.054, "relaxation_settled": true, "thickest_mixed_layer_angstrom": 1.5, "contact_atoms": 58, "contact_atoms_over_3.6_angstrom_from_the_semiconductors": 25, "structure_from_the_learned_potential": {"lattice_angstrom": [[4.319, 8.638, 0.0], [-8.638, 4.319, 0.0], [0.647, -2.02, 37.419]], "species": ["Hf", "Ge", "Ge", "Ge", "Hf", "Hf", "Ge", "Ge", "Ge", "Hf", "Hf", "Hf", "Hf", "Hf", "Hf", "Hf", "As", "Hf", "As", "As", "As", "As", "Hf", "As", "In", "In", "In", "In", "In", "As", "As", "As", "As", "As", "In", "In", "In", "In", "In", "As", "As", "As", "As", "As", "In", "In", "In", "In", "In", "As", "As", "As", "As", "As", "In", "In", "In", "In", "In", "As", "As", "As", "As", "As", "In", "In", "In", "In", "In", "As", "As", "As", "As", "As", "In", "In", "In", "In", "In", "As", "As", "As", "As", "As", "In", "In", "In", "In", "In", "As", "As", "As", "As", "As", "In", "In", "In", "In", "In", "As", "Hf", "As", "As", "As", "As", "Hf", "As", "Hf", "Hf", "Hf", "Hf", "Hf", "Hf", "Hf", "Ge", "Ge", "Ge", "Hf", "Hf", "Ge", "Ge", "Ge", "Hf", "Hf", "Hf", "Hf", "Hf", "Hf", "Hf", "Hf", "Ge", "Ge", "Ge", "Hf", "Hf", "Ge", "Ge", "Ge", "Hf", "Hf", "Hf", "Hf", "Hf", "Hf", "Hf"], "cartesian_positions_angstrom": [[1.28, 4.458, -17.004], [-1.36, 3.88, -16.642], [-4.87, 9.874, -16.605], [-6.448, 6.019, -16.264], [-3.758, 12.385, -16.188], [-3.76, 5.218, -16.182], [-5.394, 2.966, -16.118], [-2.616, 7.817, -15.782], [2.396, 9.395, -15.687], [-0.178, 8.815, -15.335], [-1.037, 5.678, -14.61], [-2.975, 3.073, -14.503], [2.463, 6.707, -14.478], [-5.084, 7.629, -14.491], [0.124, 2.225, -14.466], [-2.971, 10.222, -14.47], [1.248, 4.498, -14.251], [-5.916, 4.51, -13.828], [-4.197, 12.612, -13.462], [-3.526, 5.541, -13.392], [-0.589, 10.536, -13.149], [0.151, 7.387, -12.968], [1.945, 9.243, -12.728], [-4.572, 9.425, -12.555], [-1.179, 3.283, -12.096], [-6.92, 6.66, -11.787], [-2.006, 6.541, -11.353], [-2.458, 10.657, -11.237], [2.202, 6.432, -11.164], [-6.501, 4.406, -10.172], [2.216, 8.843, -10.058], [-2.09, 4.363, -9.894], [2.009, 4.184, -9.845], [-2.173, 8.575, -9.75], [-4.398, 4.293, -8.522], [-8.601, 4.344, -8.474], [0.11, 8.658, -8.394], [-4.424, 8.577, -8.33], [-0.05, 4.32, -8.24], [0.003, 10.827, -6.921], [-4.332, 6.395, -6.896], [-4.324, 10.814, -6.93], [-0.0, 2.109, -6.859], [0.018, 6.523, -6.852], [2.16, 6.478, -5.344], [-2.16, 2.16, -5.344], [-2.16, 6.478, -5.344], [-2.16, 10.797, -5.344], [-6.478, 6.478, -5.344], [2.16, 8.638, -3.818], [-2.16, 4.319, -3.818], [-2.16, 8.638, -3.818], [-6.478, 4.319, -3.818], [2.16, 4.319, -3.818], [-4.319, 8.638, -2.29], [0.0, 0.0, -2.29], [0.0, 4.319, -2.29], [0.0, 8.638, -2.29], [-4.319, 4.319, -2.29], [-4.319, 10.797, -0.764], [0.0, 2.16, -0.764], [0.0, 6.478, -0.764], [-4.319, 2.16, -0.764], [-4.319, 6.478, -0.764], [-2.16, 6.478, 0.764], [-2.16, 10.797, 0.764], [-6.478, 6.478, 0.764], [2.16, 6.478, 0.764], [-2.16, 2.16, 0.764], [-2.16, 8.638, 2.29], [-6.478, 4.319, 2.29], [2.16, 4.319, 2.29], [2.16, 8.638, 2.29], [-2.16, 4.319, 2.29], [0.0, 4.319, 3.818], [0.0, 8.638, 3.818], [-4.319, 4.319, 3.818], [-4.319, 8.638, 3.818], [4.319, 8.638, 3.818], [0.0, 6.478, 5.344], [-4.319, 2.16, 5.344], [-4.319, 6.478, 5.344], [-4.319, 10.797, 5.344], [0.0, 2.16, 5.344], [-6.497, 6.558, 6.812], [2.186, 6.378, 6.844], [-2.164, 2.246, 6.87], [-2.188, 6.521, 6.932], [-2.158, 10.705, 6.854], [-6.407, 4.334, 8.194], [2.18, 8.603, 8.227], [-2.058, 4.358, 8.501], [-6.387, 8.573, 8.503], [-2.255, 8.748, 8.706], [0.113, 7.796, 9.617], [-4.257, 12.828, 9.67], [-4.326, 4.992, 9.684], [0.146, 4.566, 10.091], [-4.447, 7.792, 10.27], [-0.869, 1.937, 11.098], [-3.047, 10.362, 11.172], [-5.675, 3.612, 11.736], [-0.486, 9.286, 11.869], [2.996, 7.152, 11.965], [-2.037, 5.629, 12.157], [0.405, 6.638, 12.416], [-6.676, 6.71, 12.726], [1.901, 9.648, 12.971], [-7.944, 4.479, 12.971], [-2.515, 8.119, 13.092], [-0.344, 3.572, 13.112], [-5.564, 8.968, 13.101], [-4.466, 5.408, 13.201], [-0.932, 10.96, 14.07], [-3.533, 10.422, 14.267], [-2.809, 3.355, 14.407], [-0.037, 8.207, 14.713], [2.633, 7.44, 14.758], [-1.695, 5.99, 14.853], [0.998, 5.164, 14.873], [-0.566, 1.309, 15.162], [-4.112, 7.292, 15.214], [-6.735, 6.71, 15.561], [1.199, 9.906, 16.43], [-2.056, 8.873, 16.379], [-5.276, 9.582, 16.346], [-0.93, 3.831, 16.414], [-3.131, 12.14, 16.325], [-4.185, 4.554, 16.398], [0.488, 6.701, 17.226], [-2.127, 6.123, 17.58], [2.941, 7.785, 17.556], [1.415, 3.968, 17.922], [-4.548, 7.468, 18.011], [-0.248, 1.674, 17.988], [-6.207, 5.174, 18.079], [-3.417, 10.006, 18.448], [-2.666, 3.023, 18.467], [-0.966, 11.091, 18.81], [2.641, 5.662, 19.666], [-0.595, 4.59, 19.641], [-3.867, 5.32, 19.626], [-3.847, 12.532, 19.658], [-1.657, 7.872, 19.597], [1.568, 8.906, 19.632]]}, "structure_relaxed_in_r2scan": {"lattice_angstrom": [[4.319, 8.638, 0.0], [-8.638, 4.319, 0.0], [0.62, -1.985, 37.413]], "species": ["Hf", "Ge", "Ge", "Ge", "Hf", "Hf", "Ge", "Ge", "Ge", "Hf", "Hf", "Hf", "Hf", "Hf", "Hf", "Hf", "As", "Hf", "As", "As", "As", "As", "Hf", "As", "In", "In", "In", "In", "In", "As", "As", "As", "As", "As", "In", "In", "In", "In", "In", "As", "As", "As", "As", "As", "In", "In", "In", "In", "In", "As", "As", "As", "As", "As", "In", "In", "In", "In", "In", "As", "As", "As", "As", "As", "In", "In", "In", "In", "In", "As", "As", "As", "As", "As", "In", "In", "In", "In", "In", "As", "As", "As", "As", "As", "In", "In", "In", "In", "In", "As", "As", "As", "As", "As", "In", "In", "In", "In", "In", "As", "Hf", "As", "As", "As", "As", "Hf", "As", "Hf", "Hf", "Hf", "Hf", "Hf", "Hf", "Hf", "Ge", "Ge", "Ge", "Hf", "Hf", "Ge", "Ge", "Ge", "Hf", "Hf", "Hf", "Hf", "Hf", "Hf", "Hf", "Hf", "Ge", "Ge", "Ge", "Hf", "Hf", "Ge", "Ge", "Ge", "Hf", "Hf", "Hf", "Hf", "Hf", "Hf", "Hf"], "cartesian_positions_angstrom": [[1.28, 4.438, -16.963], [-1.35, 3.838, -16.612], [-4.87, 9.846, -16.584], [-6.446, 5.987, -16.237], [-3.754, 12.347, -16.161], [-3.752, 5.195, -16.132], [-5.393, 2.953, -16.113], [-2.619, 7.797, -15.779], [2.409, 9.378, -15.698], [-0.184, 8.82, -15.347], [-1.043, 5.68, -14.624], [-2.964, 3.031, -14.458], [2.452, 6.714, -14.482], [-5.065, 7.631, -14.488], [0.128, 2.21, -14.45], [-2.967, 10.192, -14.421], [1.24, 4.486, -14.213], [-5.901, 4.466, -13.802], [-4.18, 12.599, -13.44], [-3.524, 5.508, -13.375], [-0.594, 10.499, -13.137], [0.115, 7.397, -13.006], [1.988, 9.21, -12.755], [-4.549, 9.357, -12.52], [-1.238, 3.206, -12.019], [-6.938, 6.711, -11.816], [-2.02, 6.604, -11.393], [-2.453, 10.687, -11.242], [2.197, 6.452, -11.23], [-6.485, 4.443, -10.181], [2.196, 8.872, -10.053], [-2.074, 4.439, -9.879], [2.02, 4.222, -9.851], [-2.177, 8.604, -9.73], [-4.38, 4.304, -8.538], [-8.595, 4.357, -8.512], [0.112, 8.658, -8.395], [-4.43, 8.595, -8.327], [-0.034, 4.33, -8.252], [0.003, 10.836, -6.909], [-4.334, 6.404, -6.885], [-4.322, 10.838, -6.919], [-0.004, 2.112, -6.855], [0.016, 6.527, -6.836], [2.16, 6.478, -5.344], [-2.16, 2.16, -5.344], [-2.16, 6.478, -5.344], [-2.16, 10.797, -5.344], [-6.478, 6.478, -5.344], [2.16, 8.638, -3.818], [-2.16, 4.319, -3.818], [-2.16, 8.638, -3.818], [-6.478, 4.319, -3.818], [2.16, 4.319, -3.818], [-4.319, 8.638, -2.29], [0.0, 0.0, -2.29], [0.0, 4.319, -2.29], [0.0, 8.638, -2.29], [-4.319, 4.319, -2.29], [-4.319, 10.797, -0.764], [0.0, 2.16, -0.764], [0.0, 6.478, -0.764], [-4.319, 2.16, -0.764], [-4.319, 6.478, -0.764], [-2.16, 6.478, 0.764], [-2.16, 10.797, 0.764], [-6.478, 6.478, 0.764], [2.16, 6.478, 0.764], [-2.16, 2.16, 0.764], [-2.16, 8.638, 2.29], [-6.478, 4.319, 2.29], [2.16, 4.319, 2.29], [2.16, 8.638, 2.29], [-2.16, 4.319, 2.29], [0.0, 4.319, 3.818], [0.0, 8.638, 3.818], [-4.319, 4.319, 3.818], [-4.319, 8.638, 3.818], [4.319, 8.638, 3.818], [0.0, 6.478, 5.344], [-4.319, 2.16, 5.344], [-4.319, 6.478, 5.344], [-4.319, 10.797, 5.344], [0.0, 2.16, 5.344], [-6.495, 6.571, 6.836], [2.192, 6.374, 6.864], [-2.164, 2.23, 6.894], [-2.184, 6.486, 6.918], [-2.147, 10.706, 6.869], [-6.367, 4.347, 8.19], [2.199, 8.592, 8.254], [-2.036, 4.342, 8.517], [-6.343, 8.581, 8.534], [-2.237, 8.661, 8.576], [0.093, 7.771, 9.596], [-4.202, 12.803, 9.684], [-4.309, 5.016, 9.744], [0.195, 4.578, 10.145], [-4.363, 7.813, 10.325], [-0.852, 1.888, 11.131], [-3.162, 10.41, 11.358], [-5.729, 3.635, 11.746], [-0.529, 9.304, 11.834], [2.972, 7.132, 12.041], [-2.042, 5.651, 12.158], [0.375, 6.676, 12.425], [-6.69, 6.698, 12.766], [1.851, 9.632, 12.966], [-7.965, 4.472, 13.052], [-2.514, 8.134, 13.12], [-0.377, 3.563, 13.125], [-5.597, 8.94, 13.148], [-4.47, 5.416, 13.205], [-0.945, 10.969, 14.08], [-3.56, 10.444, 14.31], [-2.817, 3.365, 14.419], [-0.063, 8.224, 14.732], [2.612, 7.462, 14.796], [-1.715, 5.998, 14.869], [0.972, 5.17, 14.906], [-0.601, 1.331, 15.193], [-4.146, 7.303, 15.21], [-6.757, 6.7, 15.58], [1.164, 9.925, 16.453], [-2.079, 8.891, 16.394], [-5.297, 9.588, 16.366], [-0.96, 3.84, 16.422], [-3.142, 12.139, 16.379], [-4.207, 4.553, 16.411], [0.461, 6.729, 17.236], [-2.15, 6.127, 17.601], [2.923, 7.782, 17.589], [1.392, 3.972, 17.935], [-4.564, 7.485, 18.027], [-0.265, 1.679, 17.996], [-6.222, 5.198, 18.097], [-3.443, 10.024, 18.457], [-2.682, 3.021, 18.504], [-0.988, 11.104, 18.824], [2.618, 5.667, 19.674], [-0.619, 4.603, 19.65], [-3.892, 5.33, 19.656], [-3.852, 12.54, 19.676], [-1.673, 7.882, 19.612], [1.558, 8.904, 19.66]]}}], "notes_on_the_results": {"notes": ["in cell 1 the two interfaces together are rich in the semiconductor's anions, as the search could choose among a face's endings and add atoms; a real contact with fewer to draw on could have another barrier", "at electron barriers under 0.11 eV the Fermi level is inside r²SCAN's own conduction band, whose electrons may hold the barrier up", "a negative interface energy may mean that the two crystals gain by reacting, or may come from where a free chemical potential was put in its range. The barrier is that of the arrangements found, and another search could give a different one", "the search could add or remove atoms at the chemical potentials given, as if from a reservoir, and the interface energy includes what that gained; had the two crystals been their only source, with pure elements left over, the same cells would give 0.61 J/m², or less if those elements reacted in turn"]}, "run_times": ["structure search with the learned potential PET-MAD (145 atoms): 695 s on 16 vCPUs (AMD EPYC).", "r²SCAN relaxation in our DFT code (145 atoms): 545 s on 16 vCPUs (AMD EPYC).", "r²SCAN single point in our DFT code (145 atoms): 486 s on 60 vCPUs (AMD EPYC)."]}